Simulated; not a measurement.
{"formula": "Cs2HfBi2", "space_group": "Ibam", "property": "refractive index and optical absorption", "method": {"name": "r²SCAN with spin–orbit coupling, by independent particles, with the shift that would give HSE06's gap without the coupling, and without excitons, local fields or phonons", "program": "dft", "known_error": "In our tests it missed 15 measured gaps of compounds of Tl, Pb or Bi by 0.4 eV on average, mostly too low, and eight refractive indices were 4% too high."}, "notes": ["Each transition is smeared by 0.1 eV, which limits how well an onset is placed.", "The remaining notes are on the crystal's structure and ground state.", "The ground state's two gaps alone don't show whether spin–orbit coupling has inverted the bands.", "Without spin–orbit coupling, the gap in r²SCAN+rVV10 of a compound of Pb, Bi or Po can be far wider than the real one, as it is in PbTe and Bi₂Te₃."], "caution": "Some of these results are doubtful; see the notes after them.", "values": {"refractive_index_at_long_wavelengths": 2.86, "electronic_permittivity": 8.18, "refractive_index_at_589_nm": 2.64, "refractive_index_at_589_nm_by_polarisation": {"along a": 2.86, "along b": 2.74, "along c": 2.45}, "birefringence_at_long_wavelengths": 0.995, "birefringence_at_589_nm": 0.404, "abbe_number": null, "onset_of_direct_absorption_at_1_per_μm_eV": 0.75, "onset_above_band_gap_eV": 0.21, "onset_of_direct_absorption_at_10_per_μm_eV": 1.13, "direct_absorption_at_589_nm_per_μm": 13, "efficiency_of_an_ideal_solar_cell_0.5_μm_thick_by_direct_absorption_percent": 14.7}, "structure": {"cell": {"a": 8.337, "b": 15.682, "c": 7.301}, "sites": [["Cs", "8j", 0.1512, 0.3497, 0], ["Hf", "4a", 0, 0, 0.25], ["Bi", "8j", 0.1838, 0.1018, 0]], "relaxed_in": "r²SCAN+rVV10", "starting_structure": "a guess, made by putting other elements into another crystal's structure, and relaxing or resizing it with learned potentials"}, "ground_state": {"method": "r²SCAN+rVV10", "program": "dft", "energy_above_hull_meV_per_atom": 0, "magnetic_order": "none"}, "notes_on_the_results": {"notes": ["Every transition is moved up by 0.23 eV, which without the coupling would make the least direct gap 0.72 eV, as in HSE06. The coupling narrows r²SCAN's least direct gap by 0.10 eV, to 0.40 eV, which the shift makes 0.63 eV. It narrows r²SCAN's band gap by 0.10 eV, and the same change turns the 0.64 eV in HSE06 into 0.54 eV.", "Some polarisation reaches 1 per μm at 0.71 eV, and at 1.32 eV all of them do, a spread of 0.61 eV. By axis, it is first reached at 1.32 eV along a, 1.28 eV along b and 0.71 eV along c.", "Up to 8 eV, the mean ε₂, smoothed by 0.1 eV, has 5 peaks, of which the lowest in energy and the most prominent are 5.9 at 1.2 eV, 5.5 at 2.8 eV, 7.2 at 3.5 eV and 7.1 at 4.4 eV.", "Light of 589 nm lies above the direct gap, so the index there is the real part of a complex one, which we haven't tested and which can change fast with the wavelength. The mean index rises by 0.1508 from 656 to 486 nm, for an Abbe number of 10.8, which doesn't count, since the crystal absorbs at or near those wavelengths.", "Sunlight (AM1.5G) offers 65.4 mA/cm² above the band gap of 0.54 eV, of which a film 500 nm thick on a mirror, with no reflection at its front, absorbs 58.2 by direct transitions. With only the radiative loss of a perfect absorber with that gap, a film's efficiency would be 14.7%.", "Without the coupling, by the same functional and shift, absorption would reach 1 per μm at 0.91 eV, which is 0.27 eV above its band gap of 0.64 eV; the spread between polarisations would be 0.75 eV; at 589 nm the absorption would be 15 per μm and the index 2.84; a film's efficiency would be 17.6%.", "The onsets share the error of HSE06's gap. In our tests on 27 semiconductors to which it gave under 1 eV, HSE06 missed the measured gap by 0.2 eV on average."]}, "run_times": {"this_property": ["r²SCAN single point, 2 runs (10 atoms): 15 s (24 k-points) and 25 s (75 k-points) on 4 vCPUs (Intel Xeon).", "r²SCAN single point with band energies (10 atoms, 48 k-points, bands at 63 k-points): 18 s on 16 vCPUs (Intel Xeon).", "r²SCAN single point with band energies (10 atoms, 48 k-points, bands at 18 k-points): 34 s on 4 vCPUs (Intel Xeon).", "HSE06 single point with band energies (10 atoms, 32 k-points, bands at 5 k-points): 28 s on 32 vCPUs (Intel Xeon).", "r²SCAN+SOC single point with band energies (10 atoms, 32 k-points, with a search for the band edges over many further k-points): 52 s on 16 vCPUs (Intel Xeon).", "r²SCAN+SOC ground state and band symmetries (10 atoms, 4×4×4 k-mesh): 3.0 min on 16 vCPUs (Intel Xeon).", "r²SCAN+SOC single point with independent-particle optics (10 atoms, 135 k-points, 1,080-point k-mesh for the optics, 324 bands): 17 min on 16 vCPUs (Intel Xeon).", "r²SCAN single point with independent-particle optics (10 atoms, 135 k-points, 1,080-point k-mesh for the optics, 162 bands): 2.6 min on 16 vCPUs (Intel Xeon).", "r²SCAN single point with independent-particle optics (10 atoms, 75 k-points, 162 bands, k·p interpolation between the k-points): 3.3 min on 4 vCPUs (Intel Xeon).", "Together these used 7.0 vCPU-hours."]}}